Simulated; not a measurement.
{"formula": "ZrNBr", "space_group": "R-3m", "property": "point defect", "of": {"defect": "N vacancy"}, "method": {"name": "HSE06 supercell at one k-point, with the atoms held where r²SCAN+rVV10 left them after a search in PBEsol, and corrected for its size", "program": "VASP 6.6.1, with our DFT code for the band gap and the permittivities, and pydefect 0.10.1 for the correction", "known_error": "Seven anion vacancies' levels were 0.5 eV from measured ones on average."}, "notes": ["Charges from +3 to +1 were calculated, in a supercell of 48 atoms whose images lie 9.6 Å apart. There, at one mean-value k-point, away from Γ, VASP relaxed five defect structures with PBEsol, and then, with r²SCAN+rVV10, the best at each charge that the defect held. A relaxation stops, often at its first step in the second functional, once it is predicted to gain under 4 meV more in the first or 8 meV in the second, and that gain is counted. One that runs out of steps may have up to 50 meV left. The size correction (after Kumagai and Oba) uses a static permittivity of 5.9 to 14.4 by axis.", "The remaining notes are on the crystal's structure and ground state.", "The gap in r²SCAN+rVV10 is typically 20 to 30% too narrow, by our tests."], "caution": "Some of these results are doubtful; see the notes after them.", "structure": {"cell": {"a": 3.641, "c": 29.342}, "sites": [["Zr", "6c", 0, 0, 0.1224], ["N", "6c", 0, 0, 0.1961], ["Br", "6c", 0, 0, 0.3884]], "relaxed_in": "r²SCAN+rVV10", "starting_structure": "a calculated one from the Materials Project"}, "values": {"host_band_gap_eV": 2.37, "stable_charges": [3, 2, 1, 0], "further_charges_may_be_stable": true, "transition_levels": [{"charges": "+3/+2", "above_valence_band_eV": 0.45, "below_conduction_band_eV": 1.92}, {"charges": "+2/+1", "above_valence_band_eV": 0.85, "below_conduction_band_eV": 1.52}, {"charges": "+1/0", "above_valence_band_eV": null, "below_conduction_band_eV": null}]}, "ground_state": {"method": "r²SCAN+rVV10", "program": "our DFT code", "energy_above_hull_meV_per_atom": 0, "magnetic_order": "none"}, "notes_on_the_results": {"notes": ["VASP then ran HSE06 on three of the defect's structures and on the perfect cell, with the atoms held. Those are the states that were stable in r²SCAN or might become so, and the hybrid hasn't tested any other charge. The valence-band top is the perfect cell's highest level, moved by r²SCAN's step from its k-point to the true top, and the gap of 2.4 eV is HSE06's by our DFT code.", "As the Fermi level rises through the gap, the defect's charge goes from +3 to +2, then +1, then 0. (+3/+2) lies 0.45 eV above the valence-band top and 1.92 eV below the conduction-band bottom. (+2/+1) lies 0.85 eV above the valence-band top and 1.52 eV below the conduction-band bottom. (+1/0) isn't settled: at a charge of 0, its electron might trap itself in so polar a crystal, and no distortion that would trap it was calculated. It isn't known whether the defect can turn negative.", "Counting from the valence-band top, the study from r²SCAN+rVV10's energies, in the same gap, has (+3/+2) at 0.34 eV; (+2/+1) at 0.85 eV; (+1/0) not settled.", "At a charge of +3, its 4 nearest Zr (at first 2.15 Å away) move about 0.25 Å outwards. At a charge of +2, with one unpaired electron and 80% of the atoms' spin on four Zr, its 4 nearest Zr (at first 2.15 Å away) move about 0.15 Å outwards. At a charge of +1, its 4 nearest Zr (at first 2.15 Å away) move about 0.05 Å outwards."]}, "run_times": {"this_property": ["Our DFT code, r²SCAN single point, 2 runs (6 atoms): 6 s (100 k-points) and 9 s (432 k-points) on 4 vCPUs (AMD EPYC).", "Our DFT code, r²SCAN single point with band energies, 2 runs (6 atoms, 100 k-points): 7 s (bands at 33 k-points) and 8 s (bands at 81 k-points) on 4 vCPUs (AMD EPYC).", "Our DFT code, HSE06 single point with band energies (6 atoms, 100 k-points, bands at 1 k-point): 21 s on 16 vCPUs (AMD EPYC).", "Our DFT code, r²SCAN single point with band energies (6 atoms, 169 k-points, bands at 4 k-points): 6 s on 4 vCPUs (AMD EPYC).", "Our DFT code, r²SCAN DFPT Γ-point phonons, permittivity and Born charges with their ground state (6 atoms, 169 k-points, further k-points of its own for the field's response): 14 s on 16 vCPUs (AMD EPYC).", "pydefect, finite-size charge corrections, 11 runs: 2 to 3 s each on 4 vCPUs (AMD EPYC), summing to 27 s.", "Its runs, timed or not, include those on the perfect crystal, and the semilocal search for the defect's structures."]}}